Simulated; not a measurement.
{"formula": "ZnInON", "space_group": "Pmc2_1", "property": "refractive index and optical absorption", "method": {"name": "r²SCAN by independent particles, moved to HSE06's gap, without excitons, local fields, phonons or spin–orbit coupling", "program": "dft", "known_error": "In our tests on 54 crystals with direct gaps over 1.2 eV, it missed the refractive index measured below the gap by 3% on average, while Abbe numbers were about a quarter too high, and absorption near the edge was often only half the measured."}, "notes": ["The onsets share the error of HSE06's gap. In our tests on 150 semiconductors to which it gave 1 to 4 eV, HSE06 missed the measured gap by 0.3 eV on average, and was up to about 1 eV too narrow in ionic ones.", "The remaining notes are on the crystal's structure and ground state.", "The gap of an oxide of Zn, Cd, In or tetravalent Sn in r²SCAN is often half the real one."], "caution": "Some of these results are doubtful; see the notes after them.", "structure": {"cell": {"a": 3.48, "b": 5.803, "c": 5.474}, "sites": [["Zn", "2a", 0, 0.1532, 0], ["In", "2b", 0.5, 0.3176, 0.4899], ["O", "2b", 0.5, 0.3267, 0.8824], ["N", "2a", 0, 0.1616, 0.3601]], "relaxed_in": "r²SCAN", "starting_structure": "a calculated one from the Open Quantum Materials Database"}, "values": {"refractive_index_at_long_wavelengths": 2.38, "electronic_permittivity": 5.68, "refractive_index_at_589_nm": 2.44, "refractive_index_at_589_nm_by_polarisation": {"along a": 2.44, "along b": 2.42, "along c": 2.44}, "birefringence_at_long_wavelengths": 0.075, "birefringence_at_589_nm": 0.019, "abbe_number": null, "onset_of_direct_absorption_at_1_per_μm_eV": 1.36, "onset_above_band_gap_eV": 0.02, "onset_of_direct_absorption_at_10_per_μm_eV": 2.13, "direct_absorption_at_589_nm_per_μm": 9.8, "efficiency_of_an_ideal_solar_cell_0.5_μm_thick_by_direct_absorption_percent": 32.8}, "ground_state": {"method": "r²SCAN", "program": "dft", "energy_above_hull_meV_per_atom": 58, "magnetic_order": "none"}, "notes_on_the_results": {"notes": ["Every transition is moved up by 0.86 eV, which makes the least direct gap 1.35 eV, as in HSE06. That is also its band gap, to within 0.02 eV.", "The transition across r²SCAN's least direct gap, at Γ, is allowed: its Kane energy 2|p|²/m is 4.33 eV, as a mean over polarisations (0.00 along a, 6.2 along b and 6.8 along c). That is summed over the 2 transitions within about 0.03 eV of the lowest. Another strong transition lies only 0.11 eV higher, and isn't counted.", "Some polarisation reaches 1 per μm at 1.35 eV, and at 1.46 eV all of them do, a spread of 0.11 eV. By axis, it is first reached at 1.46 eV along a, 1.36 eV along b and 1.35 eV along c.", "Up to 8 eV, the mean ε₂, smoothed by 0.1 eV, has peaks of 3.2 at 5.1 eV and 4.5 at 6.9 eV.", "Light of 589 nm lies above the direct gap, so the index there is the real part of a complex one, which we haven't tested and which can change fast with the wavelength. The mean index doesn't rise from 656 nm to 486, where it is 2.51 and 2.33, so it has no Abbe number.", "Sunlight (AM1.5G) offers 35.0 mA/cm² above the band gap of 1.34 eV, of which a film 500 nm thick on a mirror, with no reflection at its front, absorbs 34.1. With only the radiative loss of a perfect absorber with that gap, a film's efficiency would be 32.8%. That is as uncertain as the absorption near the edge.", "The shift exceeds the gap that it corrects, so the strength of the absorption near the edge is uncertain."]}, "run_times": {"this_property": ["HSE06 single point with band energies (8 atoms, 160 k-points, bands at 3 k-points): 32 s on 16 vCPUs (AMD EPYC).", "r²SCAN single point with independent-particle optics, 2 runs (8 atoms, 300 k-points): 15 s (1 k-point for the optics, 10 empty bands) and 3.3 min (25 empty bands, k·p interpolation between the k-points) on 4 vCPUs (AMD EPYC).", "Together these used 23 vCPU-minutes."]}}